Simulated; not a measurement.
{"formula": "Na3NO4", "space_group": "Pbca", "property": "spin–orbit splittings at the band edges", "method": {"name": "r²SCAN with spin–orbit coupling", "program": "dft", "known_error": "In our tests on 11 semiconductors with no atom heavier than tellurium, r²SCAN's split-off energies were typically 5% under the measured ones (in Carrier and Wei, arXiv:cond-mat/0403409), while its gaps are usually too narrow, and its spin splittings have had only one test against measurement (Sakano et al., arXiv:1205.3005)."}, "notes": ["The bands, and so the gap, were made self-consistent with spin–orbit coupling, with no atom moved.", "The crystal has an inversion, which with time reversal keeps every level twofold, so no band's spins are split.", "Coordinates of k are in the reciprocal axes of the conventional cell.", "The remaining notes are on the crystal's structure and ground state.", "The gap in r²SCAN is typically 20 to 30% too narrow, by our tests."], "structure": {"cell": {"a": 8.546, "b": 9.542, "c": 9.055}, "sites": [["Na", "8c", 0.047, 0.105, 0.1232], ["Na", "8c", 0.12, 0.6481, 0.0396], ["Na", "8c", 0.1988, 0.113, 0.7414], ["N", "8c", 0.2088, 0.1197, 0.4001], ["O", "8c", 0.1016, 0.0198, 0.3568], ["O", "8c", 0.1334, 0.2368, 0.4546], ["O", "8c", 0.1933, 0.5657, 0.5074], ["O", "8c", 0.2024, 0.6585, 0.2788]], "relaxed_in": "r²SCAN", "starting_structure": "a calculated one from the Materials Project"}, "values": {"r²SCAN_gap_without_the_coupling_eV": 4.69, "r²SCAN_gap_with_the_coupling_eV": 4.69, "valence_top_at": "near k = (0.17, 0, 0)", "conduction_bottom_at": "Γ", "valence_spin_splitting_meV": 0, "valence_spin_splitting_coefficient_α_eV_Å": 0, "conduction_spin_splitting_meV": 0, "conduction_spin_splitting_coefficient_α_eV_Å": 0}, "ground_state": {"method": "r²SCAN", "program": "dft", "energy_above_hull_meV_per_atom": 0, "magnetic_order": "none"}, "notes_on_the_results": {"notes": ["Without the coupling, neither edge is a threefold level that lies clear of the other bands, so no split-off energy is given."]}, "run_times": {"this_property": ["r²SCAN+SOC single point with band energies (64 atoms, 3×3×3 k-mesh, with a search for the band edges over many further k-points): 86 s on 16 vCPUs (Intel Xeon)."]}}